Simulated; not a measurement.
{"material": "amorphous SiO₂/largely crystalline HfO₂ with an oxide layer of 50% La and 50% Zr", "family": "dipole layers between amorphous silica and largely crystalline hafnia", "design": {"dopant": "Zr", "codopant": "La", "share": 50}, "added_cations_1e14_per_cm2": {"La": 3.63, "Zr": 3.63}, "method": "Learned potentials made this structure. NEP89 quenched the two films, and PET-MAD relaxed them, and then, with every mass set to 25 u, melted the middle of the stack at 5000 K, held it at 3200 K for 4.5 ps, cooled it to 1400 K in 9 ps and then to 100 K, and relaxed it. r²SCAN at 500 eV (PAW, Γ point, dipole correction) then relaxed it for up to 12 steps, towards 0.12 eV/Å. Atoms tagged 0 stayed where the potentials put them, and those tagged 2 moved as one body. The undoped stacks' and crystalline oxides' values were calculated beforehand in the DFT code, with the same PAW files. A threshold shift is the vacuum step of a blank, which is the same stack with a layer of HfO₂, less this stack's.", "check_against_measurements": "This method missed its check: for six elements, differences between mean shifts were 0.32 V off, where 0.25 was allowed and predicting no change gives 0.44. That supports a large change's direction, and not its size. The other quantities are unchecked. No measured shift was compared for Zr.", "limits": "There is no silicon channel, gate metal or fixed charge, and the layer was put at the interface by hand. The potentials have no explicit long-range electrostatics. PET-MAD's energies favour large dipoles more than r²SCAN's do, so it probably exaggerates differences between layers. The slab's free faces can set its gap. The melt's height is fixed by an assumed volume for each oxide, which the added thickness mostly repeats.", "note": "This is one small glass. Its step scatters from glass to glass by 0.6 to 1.2 V, depending on the layer, so only the mean of many is a prediction. A state's shares are as the DFT code divides it among the atoms, and another division would give other shares.", "zero_of_the_shifts": "The blank only adds HfO₂ to HfO₂, which should shift nothing, yet its vacuum step lies 0.26 ± 0.05 V from that of the stack with no layer, for an unknown cause. So the zero of these shifts is unsure by about that much, and those from the blank were mostly more negative than the measured ones.", "threshold_shift_of_all_cells_V": {"mean": -0.437, "standard_error": 0.067, "cells": 128, "mean_from_the_stack_with_no_layer": -0.173}, "r2SCAN": {"vacuum_step_hafnia_less_silica_eV": -1.328, "slab_gap_eV": 4.487, "highest_filled_state_shares": {"O": 0.94, "Si": 0.0, "Hf": 0.02, "La": 0.03, "Zr": 0.01}, "lowest_empty_state_shares": {"O": 0.39, "Si": 0.0, "Hf": 0.6, "La": 0.0, "Zr": 0.01}, "threshold_shift_V": -0.578, "largest_force_left_eV_per_angstrom": 0.251, "dopants": {"La": {"effective_coordination_number": 5.6, "oxygen_bond_angstrom": 2.437, "share_of_its_oxygens_on_Si": 0.39, "share_of_its_oxygens_on_Hf": 0.5}, "Zr": {"effective_coordination_number": 4.77, "oxygen_bond_angstrom": 2.054, "share_of_its_oxygens_on_Si": 0.24, "share_of_its_oxygens_on_Hf": 0.59}}, "Si_O_Si_bridges": 42, "oxygens_on_one_Si": 12, "O_O_bonds": 0}, "structure_from_the_learned_potentials": {"cell_angstrom": [10.5, 10.5, 29.0], "elements": "O O O O O Si O Si O O O O Si O Si O Si O Si O O O O Si O Si Si Si O Si O O O Si O Si Si O Si Si O O Si O O Si O Si O O O O O O O Si Si O O O O Si O O O O O O Si O O Si O Hf O O O O Hf Hf O O Hf O O Hf O O Hf O Hf O O O O O Hf O Hf O O O O O O O Hf O O O Hf Hf Hf O O Hf O Hf Hf O O O Hf Hf Hf O O O O O O Hf Hf Hf O O Hf O O O O O O Hf La O O O O O La O La O Zr Zr O O O O O Zr O Zr O La", "tags": "0001011101010110011000000001011011100000001011011100110001011111101111011222212112112211212122221211222212212112211212122211112221121112111112121111111111111111111111", "positions_angstrom": [[1.98, 3.914, 7.764], [7.871, 2.614, 7.882], [5.545, 5.747, 6.386], [4.802, 7.889, 10.034], [4.013, 0.08, 5.806], [4.961, 2.375, 12.144], [3.394, 4.98, 10.194], [2.088, 5.621, 10.878], [9.98, 6.447, 5.004], [9.992, 1.418, 12.244], [4.756, 4.007, 8.154], [4.81, 0.99, 16.378], [0.583, 4.335, 8.494], [6.943, 9.42, 10.037], [3.626, 10.329, 13.07], [0.914, 9.46, 8.744], [7.845, 2.907, 6.267], [4.466, 2.624, 10.561], [1.981, 0.03, 9.31], [8.814, 4.104, 5.746], [8.344, 1.584, 5.432], [6.611, 7.559, 8.063], [1.002, 4.284, 5.35], [5.262, 9.753, 6.422], [1.362, 9.98, 6.23], [8.335, 0.04, 5.954], [10.143, 5.045, 5.845], [10.014, 0.616, 10.831], [5.351, 8.254, 5.799], [8.081, 6.687, 12.95], [4.038, 3.301, 13.1], [2.798, 0.661, 8.058], [1.818, 5.19, 12.415], [7.959, 9.272, 11.35], [4.863, 0.809, 12.586], [9.176, 7.733, 5.643], [5.084, 4.227, 6.584], [10.095, 8.07, 6.939], [2.203, 3.553, 6.176], [0.196, 9.522, 7.295], [6.27, 3.27, 6.016], [4.989, 9.603, 8.009], [4.034, 2.363, 16.618], [9.394, 0.018, 7.209], [8.84, 1.206, 9.882], [4.635, 4.062, 9.769], [2.123, 1.965, 5.871], [3.51, 8.379, 10.872], [9.55, 9.566, 10.949], [5.966, 4.759, 10.392], [6.756, 10.362, 6.293], [8.835, 9.25, 5.025], [3.813, 8.818, 12.402], [7.765, 10.257, 12.642], [10.26, 2.956, 8.666], [2.582, 0.539, 6.458], [6.294, 7.138, 6.516], [3.035, 9.764, 10.208], [7.734, 7.048, 5.835], [7.053, 7.095, 14.142], [8.326, 3.721, 10.312], [7.138, 4.151, 11.33], [7.661, 5.194, 12.422], [2.33, 7.25, 10.894], [1.011, 0.975, 10.228], [10.331, 5.324, 7.447], [6.538, 2.86, 12.148], [0.865, 5.103, 9.902], [8.774, 2.643, 9.197], [5.239, 3.46, 16.285], [3.7, 4.014, 5.768], [5.874, 8.651, 9.06], [8.788, 9.912, 19.992], [1.858, 7.288, 22.468], [5.355, 0.604, 23.996], [0.107, 0.918, 22.169], [5.354, 3.412, 23.934], [1.884, 2.204, 20.3], [8.858, 2.037, 22.463], [10.003, 9.069, 16.69], [10.234, 5.023, 18.65], [1.855, 0.605, 23.991], [3.668, 3.641, 19.805], [1.939, 4.709, 19.977], [5.359, 8.665, 23.942], [5.358, 7.289, 22.472], [7.023, 7.483, 18.341], [5.293, 7.581, 20.318], [3.608, 9.953, 23.567], [1.871, 10.139, 20.188], [0.109, 9.955, 23.565], [7.831, 7.707, 11.715], [3.607, 0.919, 22.176], [8.858, 5.852, 23.993], [5.353, 5.851, 23.995], [7.111, 8.697, 21.991], [0.271, 3.509, 19.841], [0.107, 6.171, 22.174], [6.325, 0.167, 17.366], [5.752, 9.975, 19.14], [1.856, 5.851, 23.989], [3.607, 6.172, 22.173], [1.854, 3.412, 23.928], [7.107, 6.172, 22.18], [5.304, 2.244, 20.362], [3.601, 3.441, 21.978], [0.105, 4.701, 23.558], [2.749, 2.836, 15.74], [0.107, 8.692, 21.988], [9.056, 4.135, 16.27], [5.37, 6.14, 18.561], [3.603, 4.702, 23.56], [5.356, 2.037, 22.466], [8.884, 2.697, 20.285], [1.96, 7.624, 20.213], [7.108, 9.955, 23.572], [3.508, 2.277, 18.193], [1.856, 2.037, 22.46], [7.181, 8.784, 19.944], [1.86, 8.663, 23.937], [8.856, 3.413, 23.932], [0.102, 3.443, 21.975], [3.457, 8.846, 16.196], [8.81, 6.372, 18.427], [1.89, 0.932, 18.64], [3.12, 9.962, 17.989], [7.105, 3.446, 21.981], [7.107, 0.922, 22.182], [8.859, 8.664, 23.945], [7.039, 2.059, 18.102], [5.508, 9.001, 16.36], [7.105, 4.702, 23.564], [6.954, 3.284, 19.861], [3.568, 8.824, 19.764], [8.738, 7.261, 20.312], [8.862, 0.606, 23.993], [0.103, 9.097, 19.924], [3.446, 7.13, 15.134], [3.782, 4.926, 18.109], [5.398, 4.753, 20.062], [0.037, 2.318, 14.637], [3.616, 8.695, 21.986], [0.682, 2.572, 18.003], [8.858, 7.291, 22.473], [4.044, 5.004, 14.989], [2.282, 0.59, 12.656], [9.841, 9.88, 14.848], [1.36, 8.354, 16.169], [9.604, 6.704, 13.443], [7.965, 9.62, 16.893], [1.598, 2.624, 12.885], [7.678, 1.74, 15.34], [1.158, 7.056, 14.07], [1.388, 5.208, 15.69], [8.92, 0.838, 13.965], [7.314, 3.288, 16.533], [7.365, 4.774, 18.447], [5.868, 6.048, 16.512], [3.467, 9.993, 14.633], [8.952, 7.186, 16.514], [10.394, 7.791, 18.419], [6.972, 7.653, 16.033], [3.845, 7.561, 18.155], [0.44, 3.496, 16.163], [0.253, 10.335, 18.11], [1.817, 6.239, 18.134]]}, "structure_after_r2SCAN": {"cell_angstrom": [10.5, 10.5, 29.0], "elements": "O O O O O Si O Si O O O O Si O Si O Si O Si O O O O Si O Si Si Si O Si O O O Si O Si Si O Si Si O O Si O O Si O Si O O O O O O O Si Si O O O O Si O O O O O O Si O O Si O Hf O O O O Hf Hf O O Hf O O Hf O O Hf O Hf O O O O O Hf O Hf O O O O O O O Hf O O O Hf Hf Hf O O Hf O Hf Hf O O O Hf Hf Hf O O O O O O Hf Hf Hf O O Hf O O O O O O Hf La O O O O O La O La O Zr Zr O O O O O Zr O Zr O La", "tags": "0001011101010110011000000001011011100000001011011100110001011111101111011222212112112211212122221211222212212112211212122211112221121112111112121111111111111111111111", "positions_angstrom": [[1.98, 3.914, 7.764], [7.871, 2.614, 7.882], [5.545, 5.747, 6.386], [4.794, 7.789, 9.936], [4.013, 0.08, 5.806], [4.934, 2.214, 12.075], [3.42, 4.817, 10.233], [2.128, 5.5, 10.878], [9.98, 6.447, 5.004], [9.891, 1.253, 12.207], [4.756, 4.007, 8.154], [4.502, 0.488, 16.079], [0.583, 4.335, 8.494], [6.925, 9.37, 10.016], [3.534, 10.206, 12.936], [0.914, 9.46, 8.744], [7.845, 2.907, 6.267], [4.579, 2.449, 10.455], [1.982, 0.023, 9.302], [8.814, 4.104, 5.746], [8.344, 1.584, 5.432], [6.611, 7.559, 8.063], [1.002, 4.284, 5.35], [5.262, 9.753, 6.422], [1.362, 9.98, 6.23], [8.335, 0.04, 5.954], [10.143, 5.045, 5.845], [9.995, 0.518, 10.769], [5.351, 8.254, 5.799], [8.248, 6.559, 12.738], [3.922, 3.133, 12.924], [2.798, 0.661, 8.058], [1.892, 5.142, 12.435], [8.004, 9.092, 11.241], [4.838, 0.662, 12.603], [9.176, 7.733, 5.643], [5.084, 4.227, 6.584], [10.095, 8.07, 6.939], [2.203, 3.553, 6.176], [0.196, 9.522, 7.295], [6.27, 3.27, 6.016], [4.989, 9.603, 8.009], [3.76, 1.911, 16.22], [9.394, 0.018, 7.209], [8.861, 1.085, 9.769], [4.684, 3.944, 9.767], [2.123, 1.965, 5.871], [3.508, 8.283, 10.754], [9.58, 9.452, 10.846], [5.996, 4.641, 10.432], [6.756, 10.362, 6.293], [8.835, 9.25, 5.025], [3.806, 8.703, 12.282], [7.752, 9.978, 12.58], [10.26, 2.956, 8.666], [2.582, 0.539, 6.458], [6.294, 7.138, 6.516], [3.035, 9.675, 10.127], [7.734, 7.048, 5.835], [7.142, 7.031, 13.824], [8.339, 3.542, 10.352], [7.164, 3.996, 11.357], [7.83, 5.017, 12.384], [2.339, 7.144, 10.83], [0.992, 0.954, 10.203], [10.331, 5.324, 7.447], [6.501, 2.746, 12.199], [0.876, 5.051, 9.92], [8.792, 2.558, 9.174], [4.94, 2.985, 15.835], [3.7, 4.014, 5.768], [5.864, 8.63, 9.034], [8.643, 9.624, 19.669], [1.68, 6.994, 22.123], [5.178, 0.31, 23.651], [-0.07, 0.624, 21.824], [5.176, 3.118, 23.589], [1.698, 1.914, 19.969], [8.681, 1.743, 22.118], [9.939, 8.698, 16.338], [10.08, 4.622, 18.099], [1.678, 0.311, 23.646], [3.494, 3.327, 19.424], [1.769, 4.401, 19.543], [5.181, 8.371, 23.597], [5.181, 6.995, 22.128], [6.888, 7.168, 17.986], [5.145, 7.362, 19.977], [3.431, 9.659, 23.222], [1.648, 9.828, 19.919], [-0.069, 9.661, 23.22], [7.974, 7.487, 11.429], [3.429, 0.625, 21.831], [8.68, 5.558, 23.648], [5.175, 5.557, 23.651], [6.934, 8.403, 21.646], [0.101, 3.212, 19.488], [-0.071, 5.877, 21.829], [6.386, 0.051, 16.727], [5.932, 9.835, 18.56], [1.678, 5.557, 23.644], [3.429, 5.878, 21.828], [1.676, 3.118, 23.584], [6.929, 5.878, 21.836], [5.095, 1.953, 20.023], [3.423, 3.147, 21.634], [-0.073, 4.407, 23.213], [2.472, 2.319, 15.327], [-0.071, 8.398, 21.643], [8.703, 3.989, 15.822], [5.239, 5.818, 18.223], [3.426, 4.408, 23.215], [5.178, 1.743, 22.122], [8.709, 2.411, 19.946], [1.793, 7.277, 19.893], [6.931, 9.661, 23.227], [3.254, 1.958, 17.809], [1.678, 1.742, 22.115], [6.99, 8.544, 19.548], [1.683, 8.369, 23.592], [8.678, 3.119, 23.587], [-0.076, 3.149, 21.63], [3.469, 8.667, 16.012], [8.694, 6.072, 18.108], [1.676, 0.6, 18.353], [2.953, 9.638, 17.786], [6.928, 3.152, 21.636], [6.93, 0.628, 21.837], [8.681, 8.37, 23.6], [6.739, 1.924, 17.748], [5.475, 8.714, 15.949], [6.928, 4.408, 23.22], [6.774, 2.958, 19.527], [3.319, 8.47, 19.491], [8.629, 6.981, 19.97], [8.684, 0.312, 23.648], [-0.106, 8.761, 19.597], [3.408, 6.915, 14.918], [3.688, 4.608, 17.699], [5.204, 4.473, 19.73], [-0.264, 2.083, 14.586], [3.438, 8.401, 21.641], [0.401, 2.178, 17.735], [8.681, 6.997, 22.128], [3.689, 4.695, 14.784], [2.271, 0.519, 12.409], [9.998, 9.654, 14.561], [1.314, 7.99, 15.94], [9.76, 6.693, 13.245], [7.917, 9.291, 16.307], [1.454, 2.455, 12.958], [7.405, 1.402, 15.299], [1.35, 7.358, 13.623], [1.291, 4.825, 15.539], [8.823, 0.587, 13.935], [6.951, 3.298, 16.269], [7.228, 4.492, 18.199], [5.921, 5.491, 16.168], [3.05, 9.69, 14.388], [8.842, 6.853, 16.228], [10.278, 7.432, 18.102], [6.889, 7.323, 15.72], [3.757, 7.266, 17.827], [0.062, 3.342, 16.058], [0.1, 9.96, 17.772], [1.698, 5.977, 17.68]]}, "run_times": ["melt and quench of 2 cells with the learned potential PET-MAD, 64 runs (166 atoms): 2,901 to 5,282 s each on 4 vCPUs (AMD EPYC, Intel Xeon).", "r²SCAN relaxation, 128 runs (166 atoms): 140 to 1,942 s each on 16 vCPUs (AMD EPYC, Intel Xeon).", "HSE06 single point, 4 runs (166 atoms): 425 to 568 s each on 16 vCPUs (AMD EPYC)."]}